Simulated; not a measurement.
{"formula": "SrTiSi2O7", "space_group": "C2", "property": "Bader charges", "method": {"name": "r²SCAN, with Bader's analysis of the density", "program": "our DFT code", "known_error": "In our tests on over 100 crystals, our DFT code's and VASP's mean charges of an element differed by 0.01 e in the median, and by about 0.3 e at most, in perchlorates, where our DFT code's match a calculation with all the electrons."}, "notes": ["Sites are numbered by element in the order of the structure's list, and are given only where an element's atoms differ by 0.05 e or more.", "A Bader charge is not an oxidation state: in a salt it's usually smaller, and in an alloy it also counts how the atoms share the space.", "Our own script averages the atoms' charges, and gives any maximum of the density on a bond between two like atoms of a non-metal or metalloid to those atoms.", "The remaining notes are on the crystal's structure and ground state.", "In a wide-gap oxide of Ti, V, Nb, Ta, Mo or W, the gap in r²SCAN is typically 0 to 15% below the measured edge of absorption, by our tests."], "values": {"mean_charges_e": {"Sr": 1.65, "Ti": 2.43, "Si": 3.32, "O": -1.53}, "charges_of_unlike_sites_e": {"O1": -1.69, "O2": -1.55, "O3": -1.5, "O4": -1.46}, "mean_basin_volumes_Å3": {"Sr": 15.7, "Ti": 7.1, "Si": 2.8, "O": 14.6}}, "structure": {"cell": {"a": 6.864, "b": 8.371, "c": 4.607, "beta": 99.07}, "sites": [["Sr", "2a", 0, 0, 0], ["Ti", "2a", 0, 0.5924, 0], ["Si", "4c", 0.213, 0.2688, 0.4289], ["O", "2b", 0, 0.1934, 0.5], ["O", "4c", 0.1358, 0.774, 0.2694], ["O", "4c", 0.1644, 0.4338, 0.2402], ["O", "4c", 0.2075, 0.6339, 0.7809]], "relaxed_in": "r²SCAN", "starting_structure": "a calculated one from the Alexandria database"}, "ground_state": {"method": "r²SCAN", "program": "our DFT code", "energy_above_hull_meV_per_atom": 59, "magnetic_order": "none"}, "notes_on_the_results": {"notes": ["The remaining notes are on the crystal's structure and ground state.", "Another structure of this formula, one from the Materials Project in space group Cmcm, lies 46 meV per atom below the crystal."]}, "run_times": {"this_property": ["Our DFT code, r²SCAN single point with Bader charges (11 atoms, 324 k-points): 28 s on 4 vCPUs (Intel Xeon)."]}}